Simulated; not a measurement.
{"formula": "RbF", "space_group": "Fm-3m", "property": "sound speeds, the Debye temperature, and rough estimates of the thermal conductivity", "method": {"name": "Christoffel's equation for sound, starting from the crystal as relaxed in optB88-vdW", "program": "VASP 6.6.1", "run_in": "optB88-vdW", "by_quantity": ["Debye temperature, longitudinal speed of sound, transverse speed of sound: optB88-vdW, from the elastic constants"], "in_general": "The elastic constants, from strained cells in the ground state's own method, give the speeds and the Debye temperature. Cahill's model gives the conductivity of a glass, and Slack's formula a rough one for the crystal, with no scattering calculated and the anharmonicity guessed from Poisson's ratio. In our test on 51 measured crystals, with r²SCAN's elastic constants, Slack's was typically off by a factor of 2.6, either way. The ground state's own program gives the stresses. Our own scripts fit the elastic constants to them, and apply the published formulas."}, "values": {"longitudinal_sound_speed_of_a_polycrystal_in_km/s": 3.62, "shear_sound_speed_of_a_polycrystal_in_km/s": 1.97, "Debye_mean_of_the_sound_speeds_in_km/s": 2.14, "highest_sound_speed_in_any_direction_in_km/s": 4.18, "lowest_sound_speed_in_any_direction_in_km/s": 1.58, "acoustic_impedance_of_a_polycrystal_in_MRayl": 14.0, "Debye_temperature_from_the_elastic_constants_in_K": 226, "least_lattice_thermal_conductivity_at_300_K_by_Cahill's_model_in_W/(m_K)": 0.51, "lattice_thermal_conductivity_at_300_K_by_Slack's_formula_in_W/(m_K)": 3.8}, "structure": {"cell": {"a": 5.635}, "sites": [["Rb", "4a", 0, 0, 0], ["F", "4b", 0.5, 0.5, 0.5]], "relaxed_in": "optB88-vdW", "starting_structure": "a measured one from the Crystallography Open Database"}, "notes_on_the_results": {"notes": ["Sound, from the elastic constants by VASP's optB88-vdW: in a polycrystal 3.62 km/s lengthwise and 1.97 in shear, from a bulk modulus of 30.6 GPa, a shear modulus of 15.1 GPa and a density of 3.88 g/cm³. Its acoustic impedance is 14.0 MRayl.", "The three waves' speeds in km/s are 4.18, 1.58 and 1.58 along a. Over all directions they range from 1.58 to 4.18.", "Debye temperature: 226 K, from a mean speed of 2.14 km/s, which is over the single crystal's directions and weights the slowest waves most.", "Cahill's model gives 0.51 W/(m K) at 300 K for the conductivity that its lattice would have as a glass, which is roughly the least that it could have.", "Slack's formula gives 3.8 W/(m K) at 300 K, for 2 atoms in the primitive cell and a Grüneisen parameter of 1.70, which is only guessed from Poisson's ratio, 0.29. No scattering of phonons was calculated."]}, "run_times": {"this_calculation": ["The learned potential PET-OMat, finite-difference Hessian to precondition DFT's relaxation, 2 runs (2 atoms): 1 s each on 4 vCPUs (AMD EPYC).", "VASP, optB88-vdW relaxation in a fixed cell for the elastic constants, 2 runs (2 atoms, 432 k-points, 1 step): 24 to 25 s each on 16 vCPUs (Intel Xeon).", "Together these used 13 vCPU-minutes."]}}